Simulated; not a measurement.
{"formula": "Sr2Ni4SnAs3", "space_group": "P-4m2", "property": "plasma frequency and Fermi velocity", "method": {"name": "r²SCAN", "program": "The DFT code and BoltzTraP2 26.3.1", "known_error": "In our tests on 28 metals, its plasma frequencies missed the measured ones by 13% in the median and were mostly too high, most of all in the magnets Fe and FeSn, at 1.7 and 2.6 times the measured."}, "notes": ["BoltzTraP2 interpolated the bands from 288 irreducible k-points. The sums over the Fermi surface are at 300 K, without spin–orbit coupling. The plasma frequency is Drude's, unscreened. All electrons are taken to have one mean free path λ, which isn't calculated. Correlations that make electrons heavier are left out."], "structure": {"cell": {"a": 4.249, "c": 9.935}, "sites": [["Sr", "2g", 0, 0.5, 0.2378], ["Ni", "1a", 0, 0, 0], ["Ni", "1b", 0.5, 0.5, 0], ["Ni", "2g", 0, 0.5, 0.6358], ["Sn", "1c", 0.5, 0.5, 0.5], ["As", "1d", 0, 0, 0.5], ["As", "2g", 0, 0.5, 0.879]], "relaxed_in": "r²SCAN", "starting_structure": "a calculated one from the Alexandria database"}, "values": {"plasma_frequency_eV": 3.98, "rms_fermi_velocity_1e5_m_per_s": 4.3, "resistivity_times_mean_free_path_1e-16_ohm_m2": 13.9, "lowest_plasma_frequency_eV": 2.81, "highest_plasma_frequency_eV": 4.46, "resistivity_times_mean_free_path_along_best_axis_1e-16_ohm_m2": 11.5, "resistivity_times_mean_free_path_along_worst_axis_1e-16_ohm_m2": 24.4}, "ground_state": {"method": "r²SCAN", "program": "dft", "energy_above_hull_meV_per_atom": 79, "magnetic_order": "none"}, "notes_on_the_results": {"notes": ["The plasma frequency is 4.46 eV in the ab plane and 2.81 along c, with a root mean square of 3.98. On their own k-mesh, these sums have 0.59 states per eV and atom at the Fermi level.", "The resistivity times λ is 11.5 × 10⁻¹⁶ Ω m² in the ab plane and 24.4 along c, with a harmonic mean of 13.9."]}, "run_times": {"this_property": ["r²SCAN single point with band energies (10 atoms, 256 k-points, bands at 50 k-points): 49 s on 4 vCPUs (Intel Xeon).", "r²SCAN single point with band energies, 4 runs (10 atoms, 256 k-points): from 18 s (bands at 126 k-points) to 50 s (bands at 320 k-points) on 16 vCPUs, summing to 2.0 min.", "BoltzTraP2, band interpolation and Boltzmann transport, 3 runs (10 atoms, 6 bands): from 3 s (50 irreducible k-points) to 3 s (288 irreducible k-points) on 4 vCPUs (Intel Xeon), summing to 9 s.", "Together these used 36 vCPU-minutes."]}}